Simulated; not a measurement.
{"reaction": "AsH2(vinyl) → AsH3 + C2H2", "what": "β-Hydride elimination from vinyl in vinylarsine, in the gas", "ligands": {"vinyl": "vinyl"}, "about": "Each species is calculated as one uncharged molecule in vacuum, in its lowest form found, whatever its form in a real solid, liquid or vapour. Molecules are chosen to fill series, and some have never been made.", "series": ["β-Hydride elimination from vinyl in MH2(vinyl), in the gas", "β-Hydride elimination from X in AsH2X, in the gas"], "method": {"program": "The DFT code, in Gaussian basis sets, with all electrons and scalar relativity (X2C).", "structures": "Shapes, conformers and spins were searched with the learned potential OrbMol-v2. The lowest few of each spin were then relaxed in PBE0-D3(BJ), which also gave the harmonic vibrations. That used x2c-TZVPPall on C and H, and the energies' basis on other atoms.", "energies": "Single points on those structures, each with a search for lower electronic states, in x2c-TZVPPall (quadruple zeta from K on) with added diffuse functions, and with no counterpoise correction. Open shells are unrestricted, and so is a singlet where that lowers it. Each species has the spin that is lowest in ωB97M-V, which is the main method. ωB97M(2) is a double hybrid.", "CCSD(T)": "On restricted Hartree–Fock orbitals, in x2c-TZVPPall, plus MP2's change on going to x2c-QZVPPall with added diffuse functions. Hf to Hg instead have cc-pwCVTZ-PP and cc-pwCVQZ-PP, with core potentials. The valence is correlated, with any shells just under it, and the rest is frozen. It isn't extrapolated to a complete basis.", "thermal_terms": "An ideal gas at 1 bar, of rigid rotors with PBE0-D3(BJ)'s unscaled harmonic vibrations. The entropy of modes under about 100 cm⁻¹ is damped by Grimme's formula. Only one conformer counts, so entropies and free energies of floppy molecules are rough. All the methods share these terms, and the spin–orbit shift.", "charges_and_bond_orders": "Intrinsic charges and spin populations come from the DFT code's own form of intrinsic atomic orbitals, and bond orders are Wiberg–Mayer indices in similar orbitals.", "spin_orbit_coupling": "Only degenerate radicals' first-order lowering is counted, from their PBE0 orbitals, or for a free atom from the DFT code's built-in PBE atom."}, "check_against_measurements": "This kind of step is unchecked, as the check had no such case. On 16 measured enthalpies of reductive elimination (of H2, CH4, SiH4 or a halogen, mostly from groups 13 and 14), ωB97M-V is off by a mean of 11 kJ/mol (3.7%), and passes the marks that were set beforehand.", "check_of_the_search": "Of 139 random reactions that were searched again, with 2.5 times the effort and other random starts, 0 of 263 species and 2 of 32 saddles came out over 4 kJ/mol lower. The largest fall in a barrier was 41 kJ/mol (13%). The reaction enthalpies moved by a mean of 0.1 kJ/mol (0.04%). That leaves out 1 whose repeat hadn't ended.", "products_less_reactants": {"enthalpy_at_298_K_kJ_per_mol": {"ωB97M-V": 144.9, "PBE0-D3(BJ)": 165.4, "r²SCAN-D4": 154.9, "ωB97M(2)": 142.4, "CCSD(T)": 139.8}, "agreement": "The 5 values agree on its sign. They span 26 kJ/mol, or 18% of ωB97M-V's.", "its_parts_kJ_per_mol": {"ωB97M-V electronic energy": 162.5, "spin–orbit shift": 0.0, "PBE0-D3(BJ) zero-point energy": -22.8, "heating to 298 K": 5.2}, "PBE0-D3(BJ)_entropy_at_298_K_J_per_mol_K": 129, "ωB97M-V_Gibbs_energy_at_1_bar_kJ_per_mol": {"298 K": 106, "500 K": 80, "700 K": 53}, "D3(BJ)_dispersion's_part_of_PBE0's_value_kJ_per_mol": 6.6}, "barrier": {"path": "One step, in the reactant's spin, in which a hydrogen moves from the ligand's β carbon to the centre, through a four-membered ring. No other mechanism was searched, and one may be faster.", "search": "It's the lowest found in 16 tries with the learned potential OrbMol-v2, refined in PBE0-D3(BJ). It was followed downhill to both sides in PBE0-D3(BJ) too.", "check_against_measurements": "This reaction counts as unchecked, as the check had too few cases like it. A check on 9 measured activation energies (of β-hydride elimination from alkyls of B, Al and Ga, and of the decay of SiH4, Si2H6 and GeH4) missed its marks, as only 5 gave a saddle in PBE0. With ωB97M-V added for such saddles, 9 of the same cases give one, and ωB97M-V is off by a mean of 10 kJ/mol (6.3%), and most on Si2H6, whose saddle lies under its products. Its changes between like molecules are 83% off, and too few are clear for a verdict.", "from_the_separate_reactants_to_the_saddle_without_tunnelling": {"enthalpy_at_298_K_kJ_per_mol": {"ωB97M-V": 364.9, "PBE0-D3(BJ)": 352.1, "r²SCAN-D4": 347.6, "ωB97M(2)": 366.0, "CCSD(T)": 366.9}, "agreement": "The 5 values agree on its sign. They span 19 kJ/mol, or 5% of ωB97M-V's.", "its_parts_kJ_per_mol": {"ωB97M-V electronic energy": 385.7, "spin–orbit shift": 0.0, "PBE0-D3(BJ) zero-point energy": -20.7, "heating to 298 K": -0.1}, "PBE0-D3(BJ)_entropy_at_298_K_J_per_mol_K": -2, "ωB97M-V_Gibbs_energy_at_1_bar_kJ_per_mol": {"298 K": 366, "500 K": 366, "700 K": 366}, "D3(BJ)_dispersion's_part_of_PBE0's_value_kJ_per_mol": -0.4}, "saddle_in_PBE0-D3(BJ)": {"imaginary_wavenumber_cm⁻¹": 877, "breaking": [{"bond": "C–H", "length_Å": 2.052, "order": 0.14}, {"bond": "As–C", "length_Å": 1.903, "order": 0.99}], "forming": [{"bond": "As–H", "length_Å": 1.55, "order": 0.82}], "moving_hydrogen's_intrinsic_charge_e": 0.09, "centre's_intrinsic_charge_e": 0.61, "atoms_Å": "As 0.000 0.000 0.000; H 0.250 0.848 -1.241; H 1.359 0.183 0.667; C -2.195 -0.904 0.950; C -1.586 0.278 1.015; H -3.154 -0.972 1.479; H -0.563 -1.433 -0.177; H -1.792 1.242 1.472"}}, "rates": {"method": "Transition-state theory for this one path, with no tunnelling or recrossing. It's capped where the step or its reverse would outrun the collisions of hard spheres 5 Å across. It's the forward rate alone, in the high-pressure limit, so a small molecule at a reactor's pressure can be far slower, and a surface far faster. The rates aren't checked against measurements, and an error of 10 kJ/mol changes one 8-fold at 300 °C. The methods share their entropies, whose error can be tenfold too, and isn't in the spread.", "200 °C": {"log10_of_the_rate_per_s": {"ωB97M-V": -27.4, "PBE0-D3(BJ)": -26.0, "r²SCAN-D4": -25.5, "ωB97M(2)": -27.5, "CCSD(T)": -27.6}, "spread_across_methods_in_powers_of_ten": 2.1, "in_ωB97M-V": {"set_by": "the saddle", "ΔH_kJ_per_mol": 365, "log10_of_the_prefactor_of_exp(−ΔH/RT)_per_s": 12.9}}, "300 °C": {"log10_of_the_rate_per_s": {"ωB97M-V": -20.3, "PBE0-D3(BJ)": -19.1, "r²SCAN-D4": -18.7, "ωB97M(2)": -20.4, "CCSD(T)": -20.5}, "spread_across_methods_in_powers_of_ten": 1.8, "in_ωB97M-V": {"set_by": "the saddle", "ΔH_kJ_per_mol": 365, "log10_of_the_prefactor_of_exp(−ΔH/RT)_per_s": 13.0}}, "400 °C": {"log10_of_the_rate_per_s": {"ωB97M-V": -15.3, "PBE0-D3(BJ)": -14.3, "r²SCAN-D4": -13.9, "ωB97M(2)": -15.4, "CCSD(T)": -15.4}, "spread_across_methods_in_powers_of_ten": 1.5, "in_ωB97M-V": {"set_by": "the saddle", "ΔH_kJ_per_mol": 365, "log10_of_the_prefactor_of_exp(−ΔH/RT)_per_s": 13.1}}}, "species": [{"species": "AsH2(vinyl)", "name": "vinylarsine", "formula": "C2H5As", "spin": "singlet", "starts_relaxed": {"by the learned potential": 32, "by DFT, until clearly higher": 4}, "in_PBE0-D3(BJ)": {"bonds_to_the_centre": [{"ligand": "H", "count": 2, "distances_Å": {"As–H": 1.522}, "bond_order": 0.97, "relaxed_force_constant_N_per_m": 277, "ligand's_intrinsic_charge_e": -0.02}, {"ligand": "vinyl", "count": 1, "distances_Å": {"As–C": 1.943}, "bond_order": 0.99, "relaxed_force_constant_N_per_m": 265, "ligand's_intrinsic_charge_e": -0.17}], "angles_degrees": {"C–As–H": [96], "H–As–H": [91]}, "centre's_charge_e": {"intrinsic": 0.21, "Bader": 0.86}, "dipole_moment_D": 0.78, "highest_filled_level_eV": -7.49, "orbital_gap_eV": 7.13, "zero_point_energy_kJ_per_mol": 151.6, "entropy_at_298_K_J_per_mol_K": 294, "strongest_harmonic_infrared_bands_[cm⁻¹,km/mol]": [[744, 28], [809, 25], [990, 50], [1027, 27], [2178, 211]], "atoms_Å": "As 0.000 0.000 0.000; H -1.038 -1.008 0.472; H -0.476 1.013 1.031; C 2.652 -0.893 0.558; C 1.451 -0.704 1.084; H 3.475 -1.285 1.146; H 2.862 -0.665 -0.482; H 1.263 -0.939 2.127"}}, {"species": "AsH3", "name": "arsine", "formula": "H3As", "spin": "singlet", "starts_relaxed": {"by the learned potential": 16, "by DFT, until clearly higher": 3}, "in_PBE0-D3(BJ)": {"bonds_to_the_centre": [{"ligand": "H", "count": 3, "distances_Å": {"As–H": 1.518}, "bond_order": 1.0, "relaxed_force_constant_N_per_m": 284, "ligand's_intrinsic_charge_e": -0.01}], "angles_degrees": {"H–As–H": [92]}, "centre's_charge_e": {"intrinsic": 0.03, "Bader": 0.8}, "dipole_moment_D": 0.23, "highest_filled_level_eV": -7.91, "orbital_gap_eV": 7.56, "zero_point_energy_kJ_per_mol": 57.3, "entropy_at_298_K_J_per_mol_K": 223, "strongest_harmonic_infrared_bands_[cm⁻¹,km/mol]": [[924, 24], [1016, 21], [2198, 75], [2213, 201]], "atoms_Å": "As 0.000 0.000 0.000; H -1.062 0.108 -1.080; H -0.704 1.030 0.864; H 0.853 1.067 -0.663"}}, {"species": "C2H2", "name": "acetylene", "formula": "C2H2", "smiles": "C#C", "spin": "singlet"}], "run_times": ["search over shapes, conformers and spins, with the learned potential OrbMol-v2, 3 runs (4 to 8 atoms): 14 to 28 s each on 4 vCPUs (AMD EPYC).", "PBE0-D3(BJ) relaxations and vibrations, in the DFT code, 3 runs (4 to 8 atoms): 8 to 113 s each on 4 vCPUs (AMD EPYC).", "single points in four functionals, with PBE0's charges and bond orders, in the DFT code, 4 runs (4 to 8 atoms): 10 to 53 s each on 4 vCPUs (AMD EPYC).", "CCSD(T) in a triple-zeta basis, and MP2 in a quadruple-zeta one, in the DFT code, 2 runs (8 atoms): 18 to 21 s each on 8 vCPUs (AMD EPYC).", "CCSD(T) in a triple-zeta basis, and MP2 in a quadruple-zeta one, in the DFT code, 2 runs (4 atoms): 5 to 8 s each on 4 vCPUs (AMD EPYC).", "search for the saddle point, with the learned potential OrbMol-v2 (8 atoms): 146 s on 4 vCPUs (AMD EPYC).", "PBE0-D3(BJ) saddle search and vibrations, in the DFT code (8 atoms): 196 s on 4 vCPUs (AMD EPYC)."]}